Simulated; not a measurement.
{"material": "an amorphous solid of 6.2% H, 49.5% N, 44.3% Si by atoms, at 2.8 g/cm³", "nominal_atomic_percent": {"H": 6.2, "N": 49.5, "Si": 44.3}, "how_its_cells_were_made": "Learned potentials (NEPs) cooled 6 melts of about 106 atoms (starting temperature 4000 K) at 8.8 to 140 K/ps, at the stated density. Of several coolings of each, the amorphous one of lowest energy was annealed by the learned potential PET-MAD. The amorphous ones were 1 from NEP89 and 5 from the NEP fitted to PBEsol. VASP, in r²SCAN+rVV10 without spin, then relaxed each glass's atoms at 0 K. Springs hindered gas molecules from forming while it was hot. The density is an input. So fast a quench leaves far more dangling bonds than a real film has, and the composition may really crystallise or unmix.", "cell": "Number 3 of 6. One cell's values scatter about the glass's.", "atoms_in_the_cell": {"H": 7, "N": 53, "Si": 47}, "structure": {"method": "A learned potential's quench, last relaxed in r²SCAN+rVV10 by our DFT code.", "cubic_cell_side_angstrom": 10.706, "positions_angstrom": {"H": [[2.72, 1.3, 2.28], [2.87, 1.95, 9.55], [4.76, 2.73, 4.0], [9.6, 10.52, 4.44], [1.29, 5.73, 7.86], [4.49, 2.78, 1.62], [7.86, 5.72, 2.47]], "N": [[8.79, 5.43, 6.11], [6.57, 6.87, 4.84], [0.24, 0.21, 2.09], [2.59, 2.74, 7.06], [7.71, 7.71, 10.14], [4.87, 0.95, 5.81], [4.76, 5.22, 0.74], [1.03, 2.93, 2.83], [7.76, 10.31, 6.23], [10.66, 1.2, 10.18], [7.25, 1.59, 4.29], [8.69, 2.58, 6.32], [0.27, 3.79, 6.14], [9.54, 3.27, 0.82], [2.3, 9.68, 2.92], [7.16, 10.21, 9.0], [2.65, 10.38, 6.84], [3.86, 9.45, 4.7], [1.06, 8.76, 5.47], [9.46, 9.54, 0.03], [6.55, 9.72, 0.92], [0.65, 9.31, 8.5], [5.66, 7.4, 2.22], [4.67, 5.25, 6.2], [6.99, 3.4, 2.1], [1.2, 3.92, 9.63], [10.64, 8.09, 2.88], [3.98, 4.3, 8.79], [9.31, 3.87, 3.69], [5.34, 0.43, 2.95], [7.46, 7.61, 7.5], [7.09, 2.44, 10.06], [6.79, 4.08, 4.94], [3.89, 8.63, 0.27], [5.18, 6.8, 8.98], [0.45, 1.28, 7.48], [7.85, 5.38, 9.74], [5.28, 9.17, 7.18], [8.26, 0.91, 1.53], [7.49, 9.31, 3.45], [9.08, 8.06, 5.29], [8.29, 6.59, 2.8], [6.81, 4.25, 7.75], [2.92, 7.58, 7.21], [0.22, 5.47, 1.99], [2.56, 6.36, 10.07], [4.92, 4.98, 3.25], [0.38, 6.11, 4.56], [9.44, 3.29, 8.72], [10.46, 6.8, 9.62], [1.66, 0.84, 4.71], [1.17, 8.57, 0.54], [2.79, 6.78, 2.15]], "Si": [[7.89, 2.49, 0.92], [6.98, 10.6, 2.35], [3.16, 6.26, 5.9], [2.22, 3.83, 3.74], [10.64, 7.76, 4.62], [10.35, 3.86, 2.28], [9.82, 0.36, 0.81], [0.87, 0.34, 8.93], [8.5, 9.62, 4.82], [1.42, 1.21, 2.96], [5.16, 8.81, 1.38], [7.79, 3.78, 9.11], [5.48, 1.48, 4.26], [6.99, 9.34, 7.48], [5.06, 4.07, 7.42], [4.11, 9.84, 3.03], [3.63, 9.92, 9.7], [10.04, 4.82, 5.07], [10.13, 2.69, 7.22], [1.99, 4.08, 6.11], [0.88, 9.3, 2.07], [6.08, 0.93, 9.29], [1.71, 8.87, 7.11], [7.68, 3.23, 3.72], [5.67, 5.36, 4.78], [10.48, 2.95, 10.06], [6.93, 6.75, 8.97], [7.96, 6.95, 5.97], [4.44, 6.22, 2.16], [5.61, 1.87, 7.12], [7.55, 1.33, 6.03], [7.0, 7.6, 3.32], [4.3, 10.12, 6.17], [5.34, 3.96, 1.84], [4.16, 5.64, 9.87], [7.73, 9.36, 10.4], [0.04, 8.52, 9.94], [1.12, 5.71, 9.33], [2.16, 9.83, 4.64], [1.86, 1.22, 6.42], [8.94, 6.55, 10.49], [9.77, 6.79, 1.97], [7.76, 4.07, 6.34], [4.27, 8.14, 8.2], [2.63, 3.19, 8.8], [2.56, 7.57, 0.59], [1.54, 5.89, 3.09]]}}, "density": {"method": "It's an input.", "g_per_cm3": 2.8}, "pressure": {"method": "The static pressure at that density, in r²SCAN+rVV10 by our DFT code.", "known_error": "It was within 1.5 GPa of VASP's in 19 films. It depends on the quench, and isn't a prediction of a deposited film's stress.", "gpa": -3.5}, "thermal_conductivity": {"method": "Calculated by the harmonic theory of Allen and Feldman, in r²SCAN+rVV10 without spin, by our plane-wave PAW DFT code. That relaxed the cell's atoms again at its volume, to 0.003 eV/Å, and found its force constants by perturbation theory, at 500 eV and the k-point (¼, ¼, ¼). They were interpolated to 4×4×4 wavevectors. The long-ranged forces of the Born charges are left out in this cell, where the filled and empty levels at that k-point, which may be a defect's, lie within 0.5 eV, and the levels there are smeared by 0.05 eV. A mode's diffusivity sums its couplings to the others by the heat flux, and we gave that sum's delta function a Gaussian's standard deviation of 1.7 meV, which is four spacings of the lower half of the modes. The modes have Bose–Einstein statistics, and the structure is frozen at every temperature. Anharmonicity, the long free paths of sound waves, any electrons' heat and a film's interfaces are left out.", "known_error": "It failed its check, and can read far too low. For 17 films of silicon nitride, silicon and carbon at room temperature, it gave a median 0.7 of the measured value, and 0.4 to 1.0 for eight in ten. It told them apart no better than one constant does. Hydrogenated silicon came out at a third of the measured value, and a bulk diamond-like carbon at under a tenth. Three carbon films read 0.8 to 1.5 at room temperature, and 0.4 to 0.9 at 100 K.", "cautions": ["Some of these results are doubtful; see the notes after them."], "at_300_k_w_per_m_k": 1.25, "along_x_y_and_z_at_300_k_w_per_m_k": [1.17, 1.26, 1.33], "by_temperature_w_per_m_k": {"100 K": 0.471, "150 K": 0.757, "200 K": 0.974, "250 K": 1.13, "300 K": 1.25, "400 K": 1.41, "500 K": 1.5, "600 K": 1.55}, "notes_on_the_results": {"cautions": ["In this cell, halving or doubling the Gaussian changes the value at 100 K by 19%."]}}, "run_times": ["r²SCAN+rVV10 relaxation, perturbation theory and Allen–Feldman sums in our DFT code (107 atoms): 572 s on 16 vCPUs (AMD EPYC)."]}